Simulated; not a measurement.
{"formula": "Ca2ZrSe4", "space_group": "Pbam", "property": "spin–orbit splittings at the band edges", "method": {"name": "r²SCAN with spin–orbit coupling", "program": "dft", "known_error": "In our tests on 11 semiconductors with no atom heavier than tellurium, r²SCAN's split-off energies were typically 5% under the measured ones (in Carrier and Wei, arXiv:cond-mat/0403409), while its gaps are usually too narrow, and its spin splittings have had only one test against measurement (Sakano et al., arXiv:1205.3005)."}, "notes": ["The bands, and so the gap, were made self-consistent with spin–orbit coupling, with no atom moved.", "The crystal has an inversion, which with time reversal keeps every level twofold, so no band's spins are split.", "The remaining notes are on the crystal's structure and ground state.", "The gap in r²SCAN+rVV10 is typically 20 to 30% too narrow, by our tests."], "caution": "Some of these results are doubtful; see the notes after them.", "values": {"r²SCAN_gap_without_the_coupling_eV": 1.13, "r²SCAN_gap_with_the_coupling_eV": 1.06, "valence_top_at": "Γ", "conduction_bottom_at": "Γ", "valence_spin_splitting_meV": 0, "valence_spin_splitting_coefficient_α_eV_Å": 0, "conduction_spin_splitting_meV": 0, "conduction_spin_splitting_coefficient_α_eV_Å": 0}, "structure": {"cell": {"a": 7.302, "b": 12.232, "c": 4.029}, "sites": [["Ca", "4g", 0.0992, 0.3171, 0], ["Zr", "2b", 0, 0, 0.5], ["Se", "4g", 0.2413, 0.046, 0], ["Se", "4h", 0.118, 0.794, 0.5]], "relaxed_in": "r²SCAN+rVV10", "starting_structure": "a calculated one from the Alexandria database"}, "ground_state": {"method": "r²SCAN+rVV10", "program": "dft", "energy_above_hull_meV_per_atom": 53, "magnetic_order": "none"}, "notes_on_the_results": {"notes": ["Without the coupling, the valence edge at Γ has three levels within 403 meV. With it, the second pair of levels there lies 265 meV lower than the first, and the third 549 meV lower. The closest fit to one threefold level has a split-off energy of 317 meV. That doesn't count as a value, since levels so far apart may be unrelated, and fit by chance.", "Without the coupling, the conduction edge isn't a threefold level that lies clear of the other bands, so it gets no split-off energy."]}, "run_times": {"this_property": ["r²SCAN single point, 2 runs (14 atoms): 12 s (24 k-points) and 26 s (135 k-points) on 4 vCPUs (AMD EPYC).", "r²SCAN single point with band energies (14 atoms, 24 k-points, bands at 66 k-points): 15 s on 16 vCPUs (AMD EPYC).", "r²SCAN single point with band energies (14 atoms, 24 k-points, bands at 4 k-points): 13 s on 4 vCPUs (AMD EPYC).", "r²SCAN+SOC single point with band energies (14 atoms, 24 k-points, with a search for the band edges over many further k-points): 24 s on 16 vCPUs (AMD EPYC).", "Together these used 14 vCPU-minutes."]}}